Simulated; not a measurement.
{"title": "Electromigration barriers: the Al vacancy on Al3Y(10-10)", "crystal": {"formula": "Al3Y", "structure": "D019", "space group": "P6_3/mmc (194)", "r²SCAN conventional cell's edges in Å, and its angles": [6.299, 6.299, 4.569, 90.0, 90.0, 120.0]}, "face": "An ideal cut, bare and relaxed, with no search for a reconstruction or segregation. It has Al and Y outermost. Of this plane's 6 ideal cuts it's the lowest in r²SCAN, at the exact composition. Of the 5 densest lattice planes that were compared, this has the lowest r²SCAN surface energy, as the mean of a cut's two sides. Those cuts are all between whole layers. A face with only part of its top layer wasn't among them, and can be lower.", "method": "Plane-wave PAW DFT, in a periodic slab of 64 atoms, 8.9 Å thick, with its lowest layers held, about 15 Å of vacuum and a dipole correction, at the perfect crystal's lattice at 0 K, with no spin–orbit coupling or zero-point energy. The learned potential PET-MAD proposed the starting structures, and gives none of the values. Structures and vibrations are r²SCAN's, without spin, with 0.25 eV of Gaussian smearing and k-points about 0.25 Å⁻¹ apart. Energies are single points on an interpolated mesh that is twice as fine, extrapolated from 0.15 eV of smearing to none, each with a search for lower electronic and magnetic states at 0.28 Å⁻¹. PBEsol and RPBE take those structures, scaled to their own volumes of the crystal. The smooth cutoff's middle is 360 eV in r²SCAN and 360 eV in the others.", "lab_check": "This method missed its lab check. The main method differed from 11 measured barriers of a metal's own adatom, on faces of Al, Cu, Ir, Rh and W, by 22% on average (9 too high), and gave no value for 1 more. Our limit for passing is 20%. Vacancies, formation energies and compounds' faces are unchecked.", "our_tests": "In r²SCAN, on pure metals, larger slabs moved 47 defects' easiest barriers on average by 5% of their mean size (0.29 eV at most, and 8 by over 10%), their formation energies by 10% (0.22 eV, and 22), and 39 activation energies by 4% (0.28 eV, and 7). Denser k-points moved barriers and activation energies by under 1% on average, and δD's prefactor by up to twofold. Compounds' faces weren't tested so. A search can miss a lower form or route. ", "about": "As this defect travels it carries 1 Al atom the other way. A migration barrier is the highest saddle of the lowest route found on which the defect advances without end, over the lowest form that has the same atoms, which needn't lie on that route. How much it carries depends on its number too, so the activation energy adds its formation energy, with atoms taken from or given to the bulk. That is an effective energy at 300 °C, with the chemical potentials that the bulk's single defects set at the exact composition. δD is its number per area in equilibrium, with its vibrations' entropy, times its diffusion coefficient and an atom's volume, on a terrace with no steps or thermal expansion. Neither δD nor the activation energy is given where it forms for under 0.15 eV in this slab, since a face with so cheap a defect wouldn't stay as it was cut. Rates are from classical harmonic transition-state theory, with the forms in equilibrium with each other, and are poor for barriers under about 0.15 eV. All methods use r²SCAN's vibrations of all the free atoms, in which any mode under 0.7 THz counts as that, but for a saddle's unstable one. Diffusion is that of a walk on the listed hops. A hop with no prefactor of its own takes that of r²SCAN's limiting one, and a form with no vibrations of its own takes the entropy of r²SCAN's lowest. The walk's count of parallel paths can be threefold off. The temperatures stand for a working chip, an accelerated test and the hottest step in making its wiring, at zero pressure. The current's force isn't calculated here. Lengths are in Å, volumes in Å³, charges in e and moments in μB. Directions have three indices. Bader charges are rough, and are left out where the program found their basins unstable.", "search": {"about": "The potential tried hops of near atoms of either element into an empty site, and of two in a chain where one alone fell back. The defect had to stay within about 5 Å across, with at most three further misplaced atoms or empty sites, and no deeper than 1.6 Å. That width left out its displaced neighbours. It sought no saddle over 7 eV. r²SCAN screened the likely hops by single points, and refined the lowest routes by climbing-image elastic bands.", "on the potential": {"forms": 17, "elastic bands": 61}, "in r²SCAN": {"single points": 7, "relaxations": 2, "elastic bands": 3}}, "supercell": [[9.1376, -6.2992, 0.0], [9.1376, 6.2992, 0.0], [0.0, 0.0, 24.0]], "top layers of the clean face, in r²SCAN": {"Al": {"mean Bader charge": -0.43}, "Y": {"mean Bader charge": 1.43}}, "forms, with energies over each method's lowest": [{"form": 1, "energy, eV": {"r²SCAN": 0.0, "PBEsol": 0.0, "RPBE": 0.0}, "in r²SCAN": {"parts": [{"part": "Al vacancy", "site's depth under the top": 0.1, "neighbours": {"Al": "2 at 2.75, 4 at 2.78", "Y": "2 at 3.18"}, "neighbours in the perfect cell": {"Al": "4 at 2.77, 2 at 2.78", "Y": "2 at 3.15"}, "neighbours' mean Bader charges": {"Al": -0.53, "Y": 1.39}}], "structure": {"elements, in order": "Al24Y8Al23Y8", "positions": [[12.5642, -3.1496, 6.7379], [10.2798, -1.7808, 7.5282], [10.2798, -4.5184, 7.5282], [3.4266, 1.7808, 9.1087], [12.5642, -1.7808, 9.1087], [10.2798, -3.1496, 9.899], [7.9954, 3.1496, 6.7379], [14.8486, -1.7808, 7.5282], [5.711, 1.7808, 7.5282], [7.9954, 1.7808, 9.1087], [7.9954, 4.5184, 9.1087], [5.711, 3.1496, 9.899], [12.5642, 3.1496, 6.7379], [10.2798, 4.5184, 7.5282], [10.2798, 1.7808, 7.5282], [12.5642, 1.7808, 9.1087], [3.4266, -1.7808, 9.1087], [10.2798, 3.1496, 9.899], [7.9954, -3.1496, 6.7379], [5.711, -1.7808, 7.5282], [14.8486, 1.7808, 7.5282], [7.9954, -4.5184, 9.1087], [7.9954, -1.7808, 9.1087], [5.711, -3.1496, 9.899], [3.4266, 0.0, 6.5], [1.1422, 0.0, 10.1369], [7.9954, 0.0, 6.5], [5.711, 0.0, 10.1369], [12.5642, 0.0, 6.5], [10.2798, 0.0, 10.1369], [17.1331, 0.0, 6.5], [14.8486, 0.0, 10.1369], [3.4147, -0.0001, 12.1713], [10.2799, -4.9039, 12.9893], [10.2798, -1.3808, 12.9488], [12.559, -1.362, 14.5902], [3.4273, 1.3697, 14.558], [7.9762, -0.0002, 12.2009], [5.6876, 1.3889, 12.9298], [14.8724, -1.3898, 12.9296], [7.9954, 4.9289, 14.558], [8.0011, 1.3609, 14.5904], [5.6978, 0.0001, 15.3423], [12.5836, -0.0007, 12.2007], [10.2799, 1.38, 12.9489], [10.2799, 4.9034, 12.9893], [3.427, -1.3689, 14.5582], [12.559, 1.3596, 14.5906], [10.2799, -0.0007, 15.3976], [17.145, -0.0006, 12.1713], [14.8724, 1.3876, 12.9299], [5.6875, -1.3886, 12.9298], [8.0007, -1.3612, 14.5903], [7.9949, -4.9305, 14.5582], [14.8623, -0.001, 15.3424], [12.568, -3.1377, 11.9098], [10.2794, -3.1194, 15.4252], [7.9918, 3.1366, 11.9097], [5.7113, 3.1492, 15.4176], [12.5686, 3.1367, 11.9104], [10.2807, 3.1184, 15.4253], [7.9912, -3.1376, 11.9101], [5.7106, -3.15, 15.4165]]}}}, {"form": 2, "energy, eV": {"r²SCAN": 0.55, "PBEsol": 0.59, "RPBE": 0.51}, "in r²SCAN": {"parts": [{"part": "Al vacancy", "site's depth under the top": 0.8}]}}], "hops, with energies likewise": [{"hop": 1, "from form": 2, "to form": 1, "moves": ["Al goes 2.83 Å, from Al's site to Al's site"], "saddle, eV": {"r²SCAN": 0.92, "PBEsol": 0.89, "RPBE": 0.82}, "r²SCAN Vineyard prefactor from form 1, THz": 36.0}, {"hop": 2, "from form": 2, "to form": 2, "moves": ["Al goes 2.71 Å, from Al's site to Al's site"], "saddle, eV": {"r²SCAN": 0.95, "PBEsol": 0.97, "RPBE": 0.88}}, {"hop": 3, "from form": 2, "to form": 2, "moves": ["Al goes 3.59 Å, from Al's site to Al's site"], "saddle, eV": {"r²SCAN": 2.76, "PBEsol": 2.57, "RPBE": 2.44}, "r²SCAN Vineyard prefactor from form 1, THz": 2100.0}], "directions": {"along [001]": {"the hops in one period of r²SCAN's route, each in some orientation and sense": [1, 1], "limiting hop": {"r²SCAN": 1, "PBEsol": 1, "RPBE": 1}, "migration barrier, eV": {"r²SCAN": 0.92, "PBEsol": 0.89, "RPBE": 0.82, "spread": "0.10 eV, or 12% of their mean size"}, "activation energy, with its formation, eV": {"r²SCAN": 2.17, "PBEsol": 1.99, "RPBE": 1.89, "spread": "0.28 eV, or 14% of their mean size"}, "rates": {"r²SCAN unstable mode, i THz": 3.1, "r²SCAN Vineyard prefactor from form 1, in the fixed cell, THz": 36.0, "log10 of the passages over one such saddle each way, per second, over the number of defects in the lowest form": {"100 °C": {"PBEsol": 1.5, "RPBE": 2.5}, "300 °C": {"r²SCAN": 5.4, "PBEsol": 5.7, "RPBE": 6.3, "spread": 0.9}, "400 °C": {"r²SCAN": 6.6, "PBEsol": 6.9, "RPBE": 7.4, "spread": 0.8}}}, "log10 of the defect's own diffusion coefficient at 300 °C, in cm²/s": {"r²SCAN": -9.2, "PBEsol": -9.0, "RPBE": -8.3}, "log10 of δD, in cm³/s": {"100 °C": {"r²SCAN": -37.6, "PBEsol": -35.3, "RPBE": -33.9, "spread": 3.7}, "300 °C": {"r²SCAN": -27.4, "PBEsol": -25.9, "RPBE": -25.0, "spread": 2.4}, "400 °C": {"r²SCAN": -24.6, "PBEsol": -23.3, "RPBE": -22.5, "spread": 2.1}}, "limiting saddle, in r²SCAN": {"moving atoms": [{"element": "Al", "off the straight line": 0.22, "neighbours": {"Al": "1 at 2.61, 1 at 2.70, 1 at 2.95, 1 at 3.13, 1 at 3.32", "Y": "1 at 2.99"}}], "structure": {"elements, in order": "Al24Y8Al23Y8", "positions": [[12.5642, -3.1496, 6.7379], [10.2798, -1.7808, 7.5282], [10.2798, -4.5184, 7.5282], [3.4266, 1.7808, 9.1087], [12.5642, -1.7808, 9.1087], [10.2798, -3.1496, 9.899], [7.9954, 3.1496, 6.7379], [14.8486, -1.7808, 7.5282], [5.711, 1.7808, 7.5282], [7.9954, 1.7808, 9.1087], [7.9954, 4.5184, 9.1087], [5.711, 3.1496, 9.899], [12.5642, 3.1496, 6.7379], [10.2798, 4.5184, 7.5282], [10.2798, 1.7808, 7.5282], [12.5642, 1.7808, 9.1087], [3.4266, -1.7808, 9.1087], [10.2798, 3.1496, 9.899], [7.9954, -3.1496, 6.7379], [5.711, -1.7808, 7.5282], [14.8486, 1.7808, 7.5282], [7.9954, -4.5184, 9.1087], [7.9954, -1.7808, 9.1087], [5.711, -3.1496, 9.899], [3.4266, 0.0, 6.5], [1.1422, 0.0, 10.1369], [7.9954, 0.0, 6.5], [5.711, 0.0, 10.1369], [12.5642, 0.0, 6.5], [10.2798, 0.0, 10.1369], [17.1331, 0.0, 6.5], [14.8486, 0.0, 10.1369], [3.4361, -0.0363, 12.1989], [10.2676, -4.9762, 12.9489], [10.2417, -1.4045, 12.8962], [3.3879, 1.3031, 14.5963], [1.1345, -0.0743, 15.3891], [7.9952, 0.0106, 12.1793], [5.7014, 1.3844, 12.9301], [14.8683, -1.3586, 12.9065], [7.9668, 4.9003, 14.5814], [7.936, 1.434, 14.5514], [5.7217, 0.0189, 15.3562], [12.5549, -0.0333, 12.3926], [10.2906, 1.3656, 13.0423], [10.2752, 4.868, 12.9513], [3.4414, -1.4493, 14.6169], [12.6581, 1.6874, 14.5709], [11.2337, -0.4008, 15.2036], [17.1296, -0.0243, 12.1622], [14.8699, 1.4202, 12.9297], [5.7419, -1.3941, 12.9429], [8.0819, -1.2581, 14.6043], [7.9946, -5.0105, 14.5802], [14.7444, 0.0234, 15.3166], [12.55, -3.1645, 11.9302], [10.2472, -3.2111, 15.4141], [7.9935, 3.1417, 11.9104], [5.5605, 3.2165, 15.3761], [12.5678, 3.1535, 11.8814], [10.2186, 3.1406, 15.4788], [8.0129, -3.1554, 11.9299], [5.8902, -3.1044, 15.4573]]}}}, "across [001]": {"the hops in one period of r²SCAN's route, each in some orientation and sense": [3, 2], "limiting hop": {"r²SCAN": 3, "PBEsol": 3, "RPBE": 3}, "migration barrier, eV": {"r²SCAN": 2.76, "PBEsol": 2.57, "RPBE": 2.44, "spread": "0.31 eV, or 12% of their mean size"}, "form 1 isn't on this route, whose barrier from its own lowest form is, in eV": {"r²SCAN": 2.21, "PBEsol": 1.98, "RPBE": 1.93}, "activation energy, with its formation, eV": {"r²SCAN": 4.0, "PBEsol": 3.67, "RPBE": 3.51, "spread": "0.49 eV, or 13% of their mean size"}, "rates": {"r²SCAN unstable mode, i THz": 4.6, "r²SCAN Vineyard prefactor from form 1, in the fixed cell, THz": 2100.0, "doubt": "This prefactor is over a hundred times our hops' median. Higher saddles tend to have larger ones, as they soften more of the vibrations. We haven't tested whether the harmonic approximation holds there, so these rates may be far off.", "log10 of the passages over one such saddle each way, per second, over the number of defects in the lowest form": {"100 °C": {"r²SCAN": -21.9, "PBEsol": -19.3, "RPBE": -17.7, "spread": 4.2}, "300 °C": {"r²SCAN": -8.9, "PBEsol": -7.2, "RPBE": -6.2, "spread": 2.7}, "400 °C": {"r²SCAN": -5.3, "PBEsol": -3.9, "RPBE": -3.0, "spread": 2.3}}}, "log10 of the defect's own diffusion coefficient at 300 °C, in cm²/s": {"r²SCAN": -23.3, "PBEsol": -21.6, "RPBE": -20.6}, "log10 of δD, in cm³/s": {"100 °C": {"r²SCAN": -60.4, "PBEsol": -55.8, "RPBE": -53.7, "spread": 6.7}, "300 °C": {"r²SCAN": -41.5, "PBEsol": -38.6, "RPBE": -37.2, "spread": 4.3}, "400 °C": {"r²SCAN": -36.3, "PBEsol": -33.8, "RPBE": -32.6, "spread": 3.7}}, "limiting saddle, in r²SCAN": {"moving atoms": [{"element": "Al", "off the straight line": 0.0, "neighbours": {"Y": "3 at 2.88", "Al": "4 at 3.16"}}], "structure": {"elements, in order": "Al24Y8Al23Y8", "positions": [[12.5642, -3.1496, 6.7379], [10.2798, -1.7808, 7.5282], [10.2798, -4.5184, 7.5282], [3.4266, 1.7808, 9.1087], [12.5642, -1.7808, 9.1087], [10.2798, -3.1496, 9.899], [7.9954, 3.1496, 6.7379], [14.8486, -1.7808, 7.5282], [5.711, 1.7808, 7.5282], [7.9954, 1.7808, 9.1087], [7.9954, 4.5184, 9.1087], [5.711, 3.1496, 9.899], [12.5642, 3.1496, 6.7379], [10.2798, 4.5184, 7.5282], [10.2798, 1.7808, 7.5282], [12.5642, 1.7808, 9.1087], [3.4266, -1.7808, 9.1087], [10.2798, 3.1496, 9.899], [7.9954, -3.1496, 6.7379], [5.711, -1.7808, 7.5282], [14.8486, 1.7808, 7.5282], [7.9954, -4.5184, 9.1087], [7.9954, -1.7808, 9.1087], [5.711, -3.1496, 9.899], [3.4266, 0.0, 6.5], [1.1422, 0.0, 10.1369], [7.9954, 0.0, 6.5], [5.711, 0.0, 10.1369], [12.5642, 0.0, 6.5], [10.2798, 0.0, 10.1369], [17.1331, 0.0, 6.5], [14.8486, 0.0, 10.1369], [3.4266, 0.1002, 12.2556], [10.3346, -4.7956, 13.0756], [10.3346, -1.5036, 13.0755], [3.4266, 3.1496, 14.5902], [1.1641, 0.0621, 15.4156], [7.9954, 0.0, 12.1953], [5.6562, 1.5036, 13.0755], [14.7938, -1.5036, 13.0755], [8.0634, 4.9697, 14.5788], [8.0634, 1.3295, 14.5788], [5.6892, 0.0622, 15.4156], [12.5642, -0.1001, 12.2556], [10.311, 1.2919, 12.9845], [10.3111, 5.0074, 12.9845], [3.4266, -1.3086, 14.6474], [12.5642, 1.3086, 14.6474], [10.3017, -0.0621, 15.4156], [17.1331, 0.0, 12.1953], [14.8175, 1.2918, 12.9845], [5.6798, -1.2918, 12.9845], [7.9275, -1.3294, 14.5788], [7.9274, -4.9698, 14.5789], [14.8267, -0.0622, 15.4156], [12.5642, -3.1496, 11.7188], [9.9159, -3.1496, 15.7267], [8.042, 3.1496, 11.9441], [6.0749, 3.1496, 15.7267], [12.5643, 3.1496, 11.9687], [10.2933, 3.1496, 15.4253], [7.9488, -3.1496, 11.9441], [5.6976, -3.1496, 15.4254]]}}}}, "for reference, copper's vacancy on (111), calculated alike": {"migration barrier, eV": {"r²SCAN": 0.74, "PBEsol": 0.75, "RPBE": 0.63}, "activation energy, with its formation, eV": {"r²SCAN": 1.61, "PBEsol": 1.68, "RPBE": 1.35}}, "run_times": ["r²SCAN relaxation of the crystal, and its stresses in each functional, in the DFT code (8 atoms): 59 s on 16 vCPUs (AMD EPYC).", "r²SCAN relaxation of the clean face in the DFT code (16 atoms): 8 s on 16 vCPUs (AMD EPYC).", "r²SCAN relaxation, 3 runs (63 to 64 atoms): 27 to 30 s each on 16 vCPUs (AMD EPYC, Intel Xeon).", "r²SCAN single point, with a search for lower electronic states, in the DFT code, 6 runs (63 to 64 atoms): 94 to 318 s each on 16 vCPUs (AMD EPYC, Intel Xeon).", "PBEsol single point, with a search for lower electronic states, in the DFT code, 6 runs (63 to 64 atoms): 52 to 166 s each on 16 vCPUs (AMD EPYC, Intel Xeon).", "RPBE single point, with a search for lower electronic states, in the DFT code, 6 runs (63 to 64 atoms): 71 to 190 s each on 16 vCPUs (AMD EPYC, Intel Xeon).", "r²SCAN vibrations in the DFT code, 3 runs (63 to 64 atoms): 300 to 1,282 s each on 16 vCPUs (Intel Xeon).", "search for forms and paths on a learned potential (63 atoms): 430 s on 16 vCPUs (AMD EPYC).", "r²SCAN single points on proposed structures in the DFT code, 2 runs (63 atoms): 15 to 105 s each on 16 vCPUs (AMD EPYC, Intel Xeon).", "r²SCAN climbing-image elastic band in the DFT code, 3 runs (63 atoms): 131 to 260 s each on 16 vCPUs (AMD EPYC, Intel Xeon).", "r²SCAN vibrations, for some of the atoms, in the DFT code, 2 runs (63 atoms): 1,412 to 1,571 s each on 16 vCPUs (Intel Xeon)."]}